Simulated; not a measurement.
{"formula": "Nb2C", "space_group": "Pnma", "property": "vacancy", "of": {"defect": "C vacancy", "charge": 0}, "method": {"name": "r²SCAN supercell, relaxed in a fixed cell", "program": "dft", "known_error": "In 25 pure metals the vacancy's energy was 0.3 eV from the measured one on average and up to 1.1 eV off; no alloy or metallic compound was checked, and of magnetic compounds only two oxides, whose O vacancies were 0.3 and 0.9 eV too high."}, "notes": ["It is in a supercell of 72 atoms that repeats every 10.0 Å.", "In the compound the chemical potential of C is at most its element's, and wherever it is lower, the vacancy costs less by as much."], "structure": {"cell": {"a": 10.973, "b": 3.093, "c": 4.976}, "sites": [["Nb", "4c", 0.0461, 0.25, 0.246], ["Nb", "4c", 0.2033, 0.25, 0.7348], ["C", "4c", 0.3756, 0.25, 0.4902]], "relaxed_in": "r²SCAN", "starting_structure": "a calculated one from the Materials Project"}, "values": {"formation_energy_with_its_atom_put_in_its_element_eV": 3.18, "the_same_with_no_atom_moved_eV": 3.34, "element_as": "graphite (space group P6_3/mmc)", "change_of_net_moment_muB": 0.0}, "ground_state": {"method": "r²SCAN", "program": "dft", "energy_above_hull_meV_per_atom": 0, "magnetic_order": "none"}, "notes_on_the_results": {"notes": ["Relaxing moves the nearest atoms: 6 Nb by between 0.02 Å inwards and 0.09 Å outwards.", "A learned potential (PET-OMat) gave DFT its first guess, and found no other low minimum by pushing the atoms around this vacancy."]}, "run_times": {"this_property": ["The learned potential PET-OMat, relaxations of a supercell with a vacancy (71 atoms, 1 defect position): 39 s on 16 vCPUs (Intel Xeon).", "r²SCAN relaxation in a fixed cell, 2 runs (3×3×3 k-mesh, 4 steps): 3.0 min (71 atoms) and 3.9 min (72 atoms) on 16 vCPUs (AMD EPYC).", "r²SCAN single point, 5 runs: from 11 s (12 atoms, 864 k-points) to 8.1 min (71 atoms, 3×3×3 k-mesh, spin-polarised) on 16 vCPUs, summing to 18 min.", "r²SCAN single point (12 atoms, 162 k-points): 10 s on 4 vCPUs (Intel Xeon).", "Together these used 6.9 vCPU-hours.", "Its runs, timed or not, include those on the perfect crystal, but not any shared ones behind its element's energy."]}}